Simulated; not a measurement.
{"formula": "Rb2As3", "space_group": "Fmmm", "property": "Seebeck coefficient against doping and temperature", "of": {"carriers": "holes"}, "method": {"name": "Boltzmann equation at a constant relaxation time, on HSE06's bands with spin–orbit coupling", "program": "The DFT code and BoltzTraP2 26.3.1", "known_error": "In our tests on 16 doped crystals with gaps under 1 eV in r²SCAN, it missed 66 measured coefficients by 20 μV/K in the median, and nine in ten by under 70. Our tests had bands that were fitted to HSE06's levels at fewer k-points."}, "notes": ["Each mass is that of one parabolic band with as many holes and the same conductivity or Seebeck coefficient. Those are of the holes alone, and count the undoped crystal's own among them.", "The values without an axis are for grains of all orientations side by side.", "While one sign of carrier conducts, the coefficient depends on how the relaxation time changes with energy, and not on its length. The second set of values has scattering in proportion to the density of states, which in doped crystals missed measurements by more, nearly always falling short, and sometimes had the wrong sign.", "The highest power factor is sought among the dopings of 10¹⁷ to 10²¹ per cm³ that give the coefficient the carriers' own sign, and leave the Fermi level within 0.5 eV of the gap.", "Doping only moves the Fermi level in the static crystal's bands, which is crude at 10²¹ per cm³. Phonon drag and polarons are left out, and whether the crystal can be so doped or so heated isn't calculated."], "caution": "Some of these results are doubtful; see the notes after them.", "values": {"net_doping_per_cm3": [1e+18, 1e+19, 1e+20, 1e+21], "seebeck_coefficient_microvolt_per_K": {"300 K": [432, 240, 88, 23], "600 K": [531, 335, 158, 46], "900 K": [473, 395, 210, 69]}, "seebeck_coefficient_with_scattering_by_density_of_states_microvolt_per_K": {"300 K": [378, 188, 43, -4], "600 K": [466, 270, 93, -10], "900 K": [485, 324, 137, -2]}, "seebeck_coefficient_by_axis_microvolt_per_K": {"a": {"300 K": [434, 243, 93, 23], "600 K": [540, 344, 168, 42], "900 K": [463, 404, 219, 65]}, "b": {"300 K": [432, 240, 88, 25], "600 K": [532, 336, 158, 51], "900 K": [522, 397, 211, 73]}, "c": {"300 K": [427, 235, 79, 11], "600 K": [513, 317, 134, 29], "900 K": [320, 365, 180, 56]}}, "conductivity_over_relaxation_time_1e18_per_ohm_m_s": {"300 K": [0.047, 0.46, 4.0, 22], "600 K": [0.04, 0.4, 3.6, 20], "900 K": [0.046, 0.33, 3.0, 17]}, "conductivity_over_relaxation_time_by_axis_1e18_per_ohm_m_s": {"a": {"300 K": [0.041, 0.4, 3.6, 25], "600 K": [0.036, 0.36, 3.3, 22], "900 K": [0.043, 0.31, 2.9, 18]}, "b": {"300 K": [0.078, 0.76, 6.7, 36], "600 K": [0.066, 0.66, 5.9, 34], "900 K": [0.073, 0.54, 5.0, 29]}, "c": {"300 K": [0.023, 0.22, 1.8, 4.6], "600 K": [0.018, 0.18, 1.5, 4.6], "900 K": [0.02, 0.13, 1.1, 4.4]}}, "undoped_seebeck_coefficient_microvolt_per_K": {"600 K": 405, "900 K": 281}, "undoped_seebeck_coefficient_with_scattering_by_density_of_states_microvolt_per_K": {"600 K": 734, "900 K": 502}, "undoped_seebeck_coefficient_by_axis_microvolt_per_K": {"a": {"600 K": 356, "900 K": 234}, "b": {"600 K": 606, "900 K": 435}, "c": {"600 K": 3, "900 K": -38}}, "undoped_conductivity_over_relaxation_time_1e18_per_ohm_m_s": {"600 K": 0.00072, "900 K": 0.027}, "undoped_conductivity_over_relaxation_time_by_axis_1e18_per_ohm_m_s": {"a": {"600 K": 0.00067, "900 K": 0.026}, "b": {"600 K": 0.0011, "900 K": 0.039}, "c": {"600 K": 0.00044, "900 K": 0.015}}, "undoped_carriers_of_each_sign_per_cm3": {"600 K": 1.3e+16, "900 K": 6.1e+17}, "fermi_level_below_the_valence_band_top_eV": {"300 K": [-0.06, 0.0, 0.11, 0.37], "600 K": [-0.19, -0.07, 0.08, 0.35], "900 K": [-0.33, -0.17, 0.03, 0.32]}, "conductivity_mass_in_electron_masses": {"300 K": [0.6, 0.61, 0.7, 1.3], "600 K": [0.7, 0.71, 0.79, 1.4], "900 K": [0.86, 0.86, 0.94, 1.6]}, "seebeck_mass_in_electron_masses": {"300 K": [0.62, 0.63, 0.67, 0.77], "600 K": [0.67, 0.67, 0.71, 0.78], "900 K": [0.73, 0.73, 0.75, 0.79]}, "highest_power_factor_over_relaxation_time_1e10_W_per_m_K2_s": {"300 K": 3.4, "600 K": 9.0, "900 K": 14}, "doping_at_that_power_factor_per_cm3": {"300 K": 4e+19, "600 K": 1e+20, "900 K": 2e+20}, "seebeck_coefficient_at_that_power_factor_microvolt_per_K": {"300 K": 137, "600 K": 141, "900 K": 158}, "gap_of_these_bands_eV": 0.93}, "structure": {"cell": {"a": 9.049, "b": 10.098, "c": 15.087}, "sites": [["Rb", "8f", 0.25, 0.25, 0.25], ["Rb", "8h", 0, 0.2364, 0], ["As", "8i", 0, 0, 0.341], ["As", "16n", 0.2282, 0, 0.4209]], "relaxed_in": "r²SCAN+rVV10", "starting_structure": "a calculated one from the Materials Project"}, "ground_state": {"method": "r²SCAN+rVV10", "program": "dft", "energy_above_hull_meV_per_atom": 0, "magnetic_order": "none"}, "notes_on_the_results": {"notes": ["HSE06's levels were calculated at every k-point. A rough fit to them, from r²SCAN's bands, served only to choose the first of those k-points.", "The bands have a gap of 0.93 eV, against a gap of 0.65 eV in r²SCAN with spin–orbit coupling.", "Within 0.3 eV of their top, the valence bands have maxima at the zone-boundary point k = (0, 1, 0) (one valley). Here k is in the reciprocal axes of the conventional cell. Valleys with a barrier of under 15 meV between them count as one. Where two bands cross, the interpolation can make the crossing look like a valley.", "The sums count the calculated bands' states within 1.2 eV of the band edges, with BoltzTraP2's limit on the Fermi function's argument (fd._FD_XMAX) set to 60. For the second set, our script finds the mean squared velocity at each energy in bins of 0.005 meV, on up to eight randomly shifted k-meshes.", "BoltzTraP2 interpolated the bands from 138 k-points that symmetry leaves distinct, and misses further points near the edges by about 1 meV. As a check, the sums were repeated with those further points in the interpolation, with other random shifts. That changes the given tables of Seebeck coefficients and conductivities by 2% or less, with a coefficient's size taken as at least 86 μV/K and at most 500.", "The undoped crystal's own electrons and holes change the coefficient by 10 μV/K or more up to 10¹⁸ per cm³ at 900 K, and the second set's often at heavier doping and lower temperature too. Those values hang on the gap, and on giving electrons and holes the same relaxation time.", "The undoped values hang on the gap, and the coefficient above all on the assumption that electrons and holes have the same relaxation time. At 600 K they hold only for a perfect crystal, since a real one's defects can outnumber so few carriers. At 300 K so few carriers cross the gap that they aren't given.", "The remaining notes are on the crystal's structure and ground state.", "At its size, the gap in r²SCAN+rVV10 is typically 20 to 40% too narrow, by our tests, and can be under half the real one."]}, "run_times": {"this_property": ["r²SCAN single point, 2 runs (10 atoms): 8 s (32 k-points) and 15 s (128 k-points) on 4 vCPUs (AMD EPYC).", "r²SCAN single point with band energies (10 atoms, 75 k-points, bands at 71 k-points): 7 s on 16 vCPUs (AMD EPYC).", "r²SCAN single point with band energies, 3 runs (10 atoms, 75 k-points): from 11 s (bands at 5 k-points) to 14 s (bands at 10 k-points) on 4 vCPUs (AMD EPYC), summing to 37 s.", "r²SCAN+SOC single point with band energies, 6 runs (10 atoms, 75 k-points): from 7 s (bands at 12 k-points) to 60 s (bands at 95 k-points) on 16 vCPUs, summing to 2.1 min.", "Gaussian-process model of a hybrid's correction to the bands, 4 runs: 1 s each on 4 vCPUs (Intel Xeon), summing to 4 s.", "HSE06+SOC single point with band energies, 3 runs (10 atoms, 16 k-points, light settings): from 2.0 min to 2.0 min (both of those: bands at 12 k-points) on 16 vCPUs, summing to 6.0 min.", "HSE06+SOC single point with band energies, 3 runs (10 atoms, 16 k-points, light settings): from 2.9 min (bands at 9 k-points) to 33 min (bands at 84 k-points) on 16 vCPUs (Intel Xeon), summing to 59 min.", "BoltzTraP2, band interpolation and Boltzmann transport, 2 runs (10 atoms, 6 bands): 10 s (138 irreducible k-points) and 10 s (162 irreducible k-points) on 4 vCPUs (AMD EPYC).", "BoltzTraP2, band interpolation and search for valleys (10 atoms, 6 bands, 138 irreducible k-points): 4 s on 4 vCPUs (AMD EPYC).", "Together these used 18 vCPU-hours."]}}